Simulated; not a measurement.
{"formula": "LiGdSe2", "space_group": "I4_1/amd", "property": "refractive index and optical absorption", "method": {"name": "r²SCAN by independent particles, moved to HSE06's gap, without excitons, local fields, phonons or spin–orbit coupling", "program": "dft", "known_error": "We have no test on magnets, and in our tests on 54 other crystals with direct gaps over 1.2 eV, it missed the refractive index measured below the gap by 3% on average."}, "notes": ["In a magnet one shift for all transitions is crude, and those within an ion's own shell, which colour many such crystals, are missing. r²SCAN misplaces the f levels of Gd, so the transitions from or to them are unreliable.", "The onsets share the error of HSE06's gap. In our tests on 150 semiconductors to which it gave 1 to 4 eV, HSE06 missed the measured gap by 0.3 eV on average, and was up to about 1 eV too narrow in ionic ones.", "The remaining notes are on the crystal's structure and ground state.", "The gap in r²SCAN is typically 20 to 30% too narrow, by our tests.", "r²SCAN can choose the wrong magnetic order, or give one to a crystal that really has none."], "caution": "Some of these results are doubtful; see the notes after them.", "structure": {"origin_choice": 2, "cell": {"a": 5.728, "c": 11.692}, "sites": [["Li", "4a", 0, 0.75, 0.125], ["Gd", "4b", 0, 0.25, 0.375], ["Se", "8e", 0, 0.25, 0.1289]], "relaxed_in": "r²SCAN", "starting_structure": "a calculated one from the Alexandria database"}, "values": {"refractive_index_at_long_wavelengths": 2.51, "electronic_permittivity": 6.32, "refractive_index_at_589_nm": 2.73, "refractive_index_at_589_nm_by_polarisation": {"across c": 2.74, "along c": 2.7}, "birefringence_at_long_wavelengths": 0.027, "birefringence_at_589_nm": 0.047, "abbe_number": null, "onset_of_direct_absorption_at_1_per_μm_eV": 2.96, "onset_above_band_gap_eV": 0.53, "onset_of_direct_absorption_at_10_per_μm_eV": 3.11, "direct_absorption_at_589_nm_per_μm": 0, "efficiency_of_an_ideal_solar_cell_0.5_μm_thick_by_direct_absorption_percent": 5.0}, "ground_state": {"method": "r²SCAN", "program": "dft", "energy_above_hull_meV_per_atom": 11, "magnetic_order": "antiferromagnetic"}, "notes_on_the_results": {"notes": ["Every transition is moved up by 0.34 eV, which makes the least direct gap 2.43 eV, as in HSE06. That is also its band gap.", "The transition across r²SCAN's least direct gap is forbidden or nearly so: its Kane energy 2|p|²/m is under 0.01 eV. The first transition at that point whose mean Kane energy is 1 eV or more lies 0.95 eV higher.", "Direct absorption that is under 1 per μm, but can still matter in a thick piece, begins at the least direct gap of 2.43 eV.", "The polarisations' onsets lie close together: their spread, from where one reaches 1 per μm to where all do, is 0.02 eV.", "Up to 9 eV, the mean ε₂, smoothed by 0.1 eV, has peaks of 7.7 at 3.7 eV, 9.9 at 5.6 eV and 9.1 at 7.1 eV.", "The mean index rises by 0.2198 from 656 to 486 nm, for an Abbe number of 7.9, which doesn't count, since the crystal absorbs at or near those wavelengths.", "Sunlight (AM1.5G) offers 7.2 mA/cm² above the band gap of 2.43 eV, of which a film 500 nm thick on a mirror, with no reflection at its front, absorbs 2.6. With only the radiative loss of a perfect absorber with that gap, a film's efficiency would be 5.0%.", "The order of its spins splits polarisations that the given structure makes alike, so the spread of the onsets is unsure, and the birefringence may owe something to that order.", "The remaining notes are on the crystal's structure and ground state.", "The crystal lies 11 meV per atom above another structure of this formula, one from the Materials Project in space group R-3m."]}, "run_times": {"this_property": ["HSE06 single point with band energies (16 atoms, 3×3×3 k-mesh, bands at 7 k-points, spin-polarised): 83 s on 16 vCPUs (Intel Xeon).", "PBEsol+U single point (16 atoms, 8 k-points, spin-polarised): 17 s on 4 vCPUs (Intel Xeon).", "HSE06 single point (16 atoms, 3×3×3 k-mesh, spin-polarised): 53 s on 16 vCPUs (Intel Xeon).", "r²SCAN single point with independent-particle optics (16 atoms, 128 k-points, 64-point k-mesh for the optics, 225 bands, k·p interpolation between the k-points, spin-polarised): 2.4 min on 16 vCPUs (Intel Xeon).", "r²SCAN single point with independent-particle optics (16 atoms, 128 k-points, 1 k-point for the optics, 76 empty bands, spin-polarised): 36 s on 16 vCPUs (Intel Xeon).", "Together these used 85 vCPU-minutes."]}}